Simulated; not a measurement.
{"formula": "Sr2CuTiS5", "space_group": "Cmc2_1", "property": "band gap", "method": {"name": "HSE06, without phonons or spin–orbit coupling", "program": "dft", "known_error": "In our tests HSE06 closed several narrow gaps, of up to 0.3 eV, and an optical one of 0.75 eV. A zero can also be false where the real crystal has a lower symmetry."}, "notes": ["The calculation keeps the crystal's symmetry, so it could miss a gap that needs orbitals or charges to order, or atoms to pair."], "values": {"band_gap_eV": 0.0}, "structure": {"cell": {"a": 3.762, "b": 17.19, "c": 11.949}, "sites": [["Sr", "4a", 0, 0.1165, 0], ["Sr", "4a", 0, 0.126, 0.3723], ["Cu", "4a", 0, 0.435, 0.25], ["Ti", "4a", 0, 0.2037, 0.6729], ["S", "4a", 0, 0.0594, 0.6495], ["S", "4a", 0, 0.2914, 0.0361], ["S", "4a", 0, 0.3031, 0.3129], ["S", "4a", 0, 0.3429, 0.6823], ["S", "4a", 0, 0.4991, 0.4113]], "relaxed_in": "r²SCAN", "starting_structure": "a calculated one from the Alexandria database"}, "ground_state": {"method": "r²SCAN", "program": "dft", "energy_above_hull_meV_per_atom": 67, "band_gap_eV": 0.0, "magnetic_order": "none"}, "run_times": {"this_property": ["HSE06 single point with band energies (18 atoms, 81 k-points, bands at 9 k-points): 69 s on 32 vCPUs (AMD EPYC).", "HSE06 single point (18 atoms, 81 k-points): 37 s on 32 vCPUs (AMD EPYC).", "Together these used 57 vCPU-minutes."]}}